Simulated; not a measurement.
{"formula": "Cr3(PO4)2", "space_group": "P-1", "property": "dielectric response", "method": {"name": "r²SCAN+U (U = 1 eV on Cr) finite displacements for the vibrations and the Born charges, by forces and Berry phases, and HSE06 perturbation theory for the electronic permittivity, at 0 K, in its magnetic order", "program": "dft", "known_error": "In our tests of this method on magnetic insulators in which HSE06 gave a value, most of them with a U, the electronic permittivity was typically 5% from the measured one (12 crystals, whose mean errors reached 10%), and the static one typically 7% (15, many measured at room temperature, whose mean errors reached 21%)."}, "notes": ["Perturbation theory here doesn't take r²SCAN with spin, so the electronic permittivity is HSE06's, on the same structure.", "The indices and the reflectance, at normal incidence, hold well below the gap and above the vibrations, and the polarisability is by Clausius and Mossotti's relation. A single permittivity is a mean over directions, and the single index and the reflectance follow from the mean electronic permittivity. The principal indices are listed lowest first, and the birefringence is their spread.", "Tensors have x along a and y in the plane of a and b, and a Born tensor is that of the atom at its site's listed position, with a row for each direction of the field. An element's sites are numbered in the structure's order.", "The listed frequencies are harmonic, at Γ and transverse, with each degenerate set given once. Stability away from Γ wasn't calculated.", "The remaining notes are on the crystal's structure and ground state.", "In our tests on oxides, the gap in r²SCAN with a U missed measured ones by 0.5 eV on average, and was about as often too wide as too narrow.", "r²SCAN+U can choose the wrong magnetic order, or give one to a crystal that really has none."], "structure": {"cell": {"a": 4.929, "b": 5.5, "c": 6.355, "alpha": 74.17, "beta": 87.67, "gamma": 69.36}, "sites": [["Cr", "1a", 0, 0, 0], ["Cr", "2i", 0.273, 0.2164, 0.3205], ["P", "2i", 0.3615, 0.3393, 0.7826], ["O", "2i", 0.1626, 0.6214, 0.6638], ["O", "2i", 0.2336, 0.2309, 0.0019], ["O", "2i", 0.3332, 0.6674, 0.1704], ["O", "2i", 0.3714, 0.1385, 0.6459]], "relaxed_in": "r²SCAN+U (U = 1 eV on Cr)", "starting_structure": "a calculated one from the Open Quantum Materials Database"}, "values": {"static_permittivity": 6.66, "electronic_permittivity": 3.11, "ionic_permittivity": 3.54, "refractive_index": 1.76, "principal_refractive_indices": [1.727, 1.772, 1.792], "birefringence": 0.065, "reflectance_below_the_gap": 0.076, "electronic_polarisability_Å3_per_formula_unit": 15.3, "static_permittivity_tensor": [[6.62, 0.55, -0.06], [0.55, 7.21, 0.23], [-0.06, 0.23, 6.14]], "electronic_permittivity_tensor": [[3.14, -0.04, 0.1], [-0.04, 3.14, 0.02], [0.1, 0.02, 3.06]], "born_charges_e": [{"site": "Cr1", "mean": 2.15, "tensor": [[2.8, 0.01, 0.4], [0.1, 2.21, -0.31], [0.11, -0.49, 1.45]]}, {"site": "Cr2", "mean": 2.29, "tensor": [[2.01, -0.29, 0.13], [-0.52, 2.23, 0.14], [0.28, 0.09, 2.64]]}, {"site": "P", "mean": 3.74, "tensor": [[3.84, -0.23, -0.03], [0, 3.8, -0.13], [-0.01, 0.25, 3.58]]}, {"site": "O1", "mean": -1.72, "tensor": [[-1.83, 0.65, -0.16], [0.64, -2.08, 0.39], [-0.17, 0.25, -1.26]]}, {"site": "O2", "mean": -1.78, "tensor": [[-1.72, -0.34, 0.49], [-0.33, -1.27, 0.01], [0.48, 0.03, -2.35]]}, {"site": "O3", "mean": -1.76, "tensor": [[-2.5, 0.1, -0.41], [0.09, -1.6, 0.34], [-0.37, 0.28, -1.19]]}, {"site": "O4", "mean": -1.84, "tensor": [[-1.2, 0.09, -0.24], [0.06, -2.19, -0.6], [-0.27, -0.67, -2.14]]}], "infrared_active_frequencies_cm-1": [112, 132, 161, 213, 256, 275, 338, 393, 405, 424, 516, 570, 595, 632, 911, 963, 1021, 1109], "permittivity_that_each_adds": [0.3, 0.3, 0.65, 0.08, 0.12, 0.05, 0.44, 0.32, 0.16, 0.11, 0.02, 0.08, 0.12, 0.17, 0.23, 0.08, 0.16, 0.17], "other_optical_frequencies_cm-1": [101, 128, 176, 182, 208, 240, 278, 365, 394, 423, 507, 565, 605, 642, 942, 959, 1027, 1110], "highest_polar_longitudinal_frequency_cm-1": 1208}, "ground_state": {"method": "r²SCAN+U", "program": "dft", "energy_above_hull_meV_per_atom": 40, "magnetic_order": "antiferromagnetic"}, "notes_on_the_results": {"notes": ["Of the 3.54 that the ions add to the mean permittivity, 0.65 comes from the vibration at 161 cm⁻¹ (kinetic energy 51% O and 43% Cr), 0.44 from that at 338 cm⁻¹ (59% Cr and 37% O) and 0.32 from that at 393 cm⁻¹ (48% O, 38% Cr and 14% P). The lowest vibration that adds 0.1 or more is at 112 cm⁻¹ (82% Cr and 15% O), and adds 0.30. The polar vibrations' mean frequency, weighted by what each adds and taken over inverse squares, is 211 cm⁻¹.", "The lowest optical vibration's kinetic energy is 74% Cr and 23% O, and the highest one's 58% O and 42% P.", "The structure's symmetry forbids piezoelectricity.", "For comparison, the crystal was relaxed again and calculated wholly in PBEsol, with a U of 2.8 eV on Cr. Its volume there is the same. Its gap on the k-mesh is then 2.76 eV. That gives a mean electronic permittivity of 3.51 and a static one of 7.12, with the lowest vibration at 99 cm⁻¹. That relaxation, and any run in PBEsol with phonons or Berry phases, count in this record's times, but not in its values."]}, "run_times": {"this_property": ["r²SCAN+U finite-difference Γ-point phonons with their ground state (26 atoms, 60 k-points, spin-polarised): 50 min on 16 vCPUs (Intel Xeon).", "r²SCAN+U single point with Berry-phase polarisation, 40 runs (26 atoms, 108 k-points, spin-polarised): 24 s to 2.1 min each on 16 vCPUs, summing to 46 min.", "HSE06 single point (26 atoms, 18 k-points, spin-polarised): 4.2 min on 16 vCPUs (AMD EPYC).", "HSE06 DFPT permittivity and Born charges with their ground state (26 atoms, 18 k-points, further k-points of its own for the field's response, spin-polarised): 6.3 min on 32 vCPUs (Intel Xeon).", "PBEsol+U single point, 3 runs (26 atoms, spin-polarised): from 5 s (32 k-points) to 34 s (160 k-points) on 16 vCPUs, summing to 58 s.", "PBEsol+U search for the lowest filling of the orbitals (26 atoms, 12 k-points, spin-polarised, light settings): 30 s on 4 vCPUs (Intel Xeon).", "PBEsol+U relaxation (26 atoms, 32 k-points, spin-polarised, 6 steps): 24 s on 16 vCPUs (Intel Xeon).", "PBEsol+U single point with band energies, 2 runs (26 atoms, 160 k-points, spin-polarised): 44 s (bands at 60 k-points) and 82 s (bands at 136 k-points) on 16 vCPUs (Intel Xeon).", "PBEsol+U DFPT Γ-point phonons, permittivity and Born charges with their ground state (26 atoms, 60 k-points, further k-points of its own for the field's response, spin-polarised): 5.2 min on 16 vCPUs (Intel Xeon).", "Together these used 32 vCPU-hours."]}}